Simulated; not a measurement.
{"formula": "CaMn2PN", "space_group": "Cmcm", "property": "band gap and magnetic moments under pressure", "method": {"name": "r²SCAN, from cells of slightly less and more volume with the shape and atoms relaxed, at 0 K", "program": "dft", "known_error": "In our tests of r²SCAN on nine mostly stiff crystals without moments, the gap's dE/d ln V was on average 1.0 eV from the measured one and its dE/dP 7 meV per GPa, though a soft crystal's error per GPa can be many times that, and those tests say nothing of a magnet's slopes."}, "notes": ["The remaining notes are on the crystal's structure and ground state.", "r²SCAN can choose the wrong magnetic order, or give one to a crystal that really has none."], "caution": "The crystal's structure or ground state is in some doubt; see the notes after the results.", "values": {"gap_slope_with_pressure_meV_per_GPa": -47.4, "gap_slope_with_log_volume_eV": 3.34, "least_direct_gap_slope_with_log_volume_eV": 2.95, "log_moment_slope_with_log_volume": 1.21, "hydrostatic_bulk_modulus_GPa": 70.6}, "structure": {"cell": {"a": 3.675, "b": 11.211, "c": 7.044}, "sites": [["Ca", "4c", 0, 0.4636, 0.25], ["Mn", "8f", 0, 0.1632, 0.0525], ["P", "4c", 0, 0.7344, 0.25], ["N", "4a", 0, 0, 0]], "relaxed_in": "r²SCAN", "starting_structure": "a calculated one, made by putting other elements into a structure from the Materials Project or the Crystallography Open Database and relaxing it with the learned potential PET-OMat"}, "ground_state": {"method": "r²SCAN", "program": "dft", "energy_above_hull_meV_per_atom": 0, "band_gap_eV": 0.29, "magnetic_order": "antiferromagnetic"}, "notes_on_the_results": {"notes": ["With 1% less and more volume (steps of 0.01 in ln V), and the shape and atoms relaxed, in the same magnetic order, the pressure changes by +0.72 and −0.70 GPa, which is a bulk modulus of 70.6 GPa. Each 1% of volume changes a by 0.28%, b by 0.46% and c by 0.26%.", "The r²SCAN gap changes by −32 meV when squeezed and by +35 meV when stretched, so dE/d ln V is 3.34 eV and dE/dP is −47.4 meV per GPa.", "The least direct gap changes by −28 meV when squeezed and by +31 meV when stretched, so its dE/d ln V is 2.95 eV and its dE/dP is −41.7 meV per GPa.", "The integral of the spin density's size, which is 1.50 μB per atom, changes by −1.23% when squeezed and by +1.18% when stretched, so d ln m/d ln V is 1.21.", "The remaining notes are on the crystal's structure and ground state.", "Calculated moments can open a gap as narrow as this crystal's in one that is really a metal, as r²SCAN's do in TaSe₂, though a real gap may also be wider."]}, "run_times": {"this_property": ["r²SCAN relaxation in a fixed cell, 6 runs (10 atoms, 300 k-points, spin-polarised): from 16 s (1 step) to 33 s (4 steps) on 16 vCPUs (AMD EPYC), summing to 2.4 min.", "r²SCAN single point with band energies, 3 runs (10 atoms, 300 k-points, spin-polarised): from 27 s (bands at 170 k-points) to 30 s (bands at 171 k-points) on 16 vCPUs (AMD EPYC), summing to 85 s.", "Together these used 61 vCPU-minutes."]}}